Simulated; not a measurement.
{"formula": "C12H19NO3", "space_group": "P1", "property": "spin–orbit splittings at the band edges", "method": {"name": "r²SCAN with spin–orbit coupling", "program": "dft", "known_error": "In our tests on 11 semiconductors with no atom heavier than tellurium, r²SCAN's split-off energies were typically 5% under the measured ones (in Carrier and Wei, arXiv:cond-mat/0403409), while its gaps are usually too narrow, and its spin splittings have had only one test against measurement (Sakano et al., arXiv:1205.3005)."}, "notes": ["The bands, and so the gap, were made self-consistent with spin–orbit coupling, with no atom moved.", "Coordinates of k are in the reciprocal axes of the conventional cell.", "The remaining notes are on the crystal's structure and ground state.", "In a crystal of molecules, the gap in r²SCAN+rVV10 was typically 35 to 45% narrower than by G₀W₀ in our tests."], "structure": {"cell": {"a": 5.873, "b": 10.498, "c": 11.197, "alpha": 109.56, "beta": 103.11, "gamma": 104.65}, "sites": [["C", "1a", 0, 0, 0], ["C", "1a", 0.0035, 0.6617, 0.7322], ["C", "1a", 0.0801, 0.996, 0.1369], ["C", "1a", 0.0974, 0.1149, 0.5111], ["C", "1a", 0.0801, 0.0972, 0.8398], ["C", "1a", 0.1145, 0.4035, 0.3383], ["C", "1a", 0.1362, 0.8584, 0.127], ["C", "1a", 0.1604, 0.0916, 0.9643], ["C", "1a", 0.2054, 0.7215, 0.2683], ["C", "1a", 0.356, 0.8538, 0.0791], ["C", "1a", 0.4515, 0.4743, 0.9306], ["C", "1a", 0.4637, 0.4675, 0.8062], ["C", "1a", 0.6078, 0.4277, 1.0057], ["C", "1a", 0.635, 0.4158, 0.7559], ["C", "1a", 0.6535, 0.4135, 0.6222], ["C", "1a", 0.6777, 0.9199, 0.785], ["C", "1a", 0.743, 0.5682, 0.6309], ["C", "1a", 0.7598, 0.9122, 0.9081], ["C", "1a", 0.7679, 0.6912, 0.4752], ["C", "1a", 0.7746, 0.373, 0.9547], ["C", "1a", 0.7881, 0.3676, 0.8306], ["C", "1a", 0.8295, 0.0143, 0.428], ["C", "1a", 0.8374, 0.0132, 0.7507], ["C", "1a", 0.8544, 0.2897, 0.2632], ["H", "1a", 0.0182, 0.6511, 0.827], ["H", "1a", 0.044, 0.7758, 0.753], ["H", "1a", 0.0371, 0.6317, 0.1943], ["H", "1a", 0.044, 0.8784, 0.2999], ["H", "1a", 0.1087, 0.2162, 0.5862], ["H", "1a", 0.1434, 0.6269, 0.6946], ["H", "1a", 0.1957, 0.0612, 0.5612], ["H", "1a", 0.1944, 0.1371, 0.4435], ["H", "1a", 0.2073, 0.1693, 0.8138], ["H", "1a", 0.2186, 0.7267, 0.3685], ["H", "1a", 0.2741, 0.2058, 0.2457], ["H", "1a", 0.3165, 0.8621, 0.9829], ["H", "1a", 0.3607, 0.9422, 0.3302], ["H", "1a", 0.3937, 0.7545, 0.0666], ["H", "1a", 0.3721, 0.7078, 0.2481], ["H", "1a", 0.3479, 0.159, 0.0348], ["H", "1a", 0.3151, 0.5123, 0.9677], ["H", "1a", 0.3344, 0.4986, 0.7461], ["H", "1a", 0.5233, 0.9455, 0.1512], ["H", "1a", 0.4645, 0.3576, 0.546], ["H", "1a", 0.4884, 0.8532, 0.7158], ["H", "1a", 0.5635, 0.4797, 0.4213], ["H", "1a", 0.5937, 0.4312, 0.1016], ["H", "1a", 0.6061, 0.6171, 0.6544], ["H", "1a", 0.6358, 0.8381, 0.9336], ["H", "1a", 0.6204, 0.73, 0.4968], ["H", "1a", 0.7521, 0.6682, 0.371], ["H", "1a", 0.7122, 0.3386, 0.2521], ["H", "1a", 0.739, 0.2415, 0.5371], ["H", "1a", 0.7716, 0.0216, 0.656], ["H", "1a", 0.8109, 0.2287, 0.3225], ["H", "1a", 0.8385, 0.2146, 0.1642], ["H", "1a", 0.8833, 0.5218, 0.4722], ["H", "1a", 0.8944, 0.3336, 1.0106], ["H", "1a", 0.9175, 0.325, 0.7903], ["H", "1a", 0.9506, 0.773, 0.5412], ["H", "1a", 0.922, -0.0071, 0.1745], ["H", "1a", 0.9672, 0.7635, 0.0602], ["O", "1a", 0.1469, 0.5175, 0.4355], ["O", "1a", 0.2922, 0.3759, 0.3004], ["O", "1a", 0.2976, 0.1122, 0.2308], ["O", "1a", 0.6531, 0.0556, 0.4516], ["O", "1a", 0.7951, 0.8933, 0.3381], ["O", "1a", 0.8196, 0.3482, 0.5798], ["N", "1a", 0.1897, 0.8585, 0.2642], ["N", "1a", 0.7375, 0.556, 0.4938]], "relaxed_in": "r²SCAN+rVV10", "starting_structure": "a measured one from the Crystallography Open Database"}, "values": {"r²SCAN_gap_without_the_coupling_eV": 4.57, "r²SCAN_gap_with_the_coupling_eV": 4.57, "valence_top_at": "near k = (−0.5, 0.42, 0.08)", "conduction_bottom_at": "zone-boundary point k = (0, 0.5, 0)", "valence_spin_splitting_meV": 0, "valence_spin_splitting_coefficient_α_eV_Å": "under 0.05", "conduction_spin_splitting_meV": 0, "conduction_spin_splitting_coefficient_α_eV_Å": "under 0.05"}, "ground_state": {"method": "r²SCAN+rVV10", "program": "dft", "energy_above_hull_meV_per_atom": 118, "magnetic_order": "none"}, "notes_on_the_results": {"notes": ["Without the coupling, neither edge is a threefold level that lies clear of the other bands, so no split-off energy is given.", "Spins at the valence edge: the band's two branches lie within 1 meV of each other. Near the zone-boundary point k = (0.5, −0.5, 0) they have no splitting that is linear in k, or one with a coefficient under 0.05 eV Å. The fit gives about 0.005, which is too small to be resolved here.", "Spins at the conduction edge: the band's two branches lie within 1 meV of each other. Near the zone-boundary point k = (0, 0.5, 0) they have no splitting that is linear in k, or one with a coefficient under 0.05 eV Å.", "The remaining notes are on the crystal's structure and ground state.", "Its volume ends 6% smaller than in the measured structure from which it began. The calculation leaves out thermal and zero-point expansion."]}, "run_times": {"this_property": ["r²SCAN single point, 2 runs (70 atoms): 31 s (24 k-points) and 59 s (80 k-points) on 16 vCPUs (Intel Xeon).", "r²SCAN single point with band energies, 2 runs (70 atoms, 24 k-points): 78 s (bands at 36 k-points) and 98 s (bands at 81 k-points) on 16 vCPUs (Intel Xeon).", "r²SCAN+SOC single point with band energies (70 atoms, 24 k-points, with a search for the band edges over many further k-points): 2.4 min on 16 vCPUs (Intel Xeon).", "Together these used 1.8 vCPU-hours."]}}